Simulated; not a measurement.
{"formula": "CsAgCdBr4", "space_group": "P2_1/m", "property": "band gap", "method": {"name": "HSE06, without phonons or spin–orbit coupling, but for the values that name the coupling", "program": "dft", "known_error": "In our tests on 80 compounds of Cu or Ag, HSE06 missed the measured gap by 0.35 eV on average, and was usually too narrow."}, "notes": ["Coordinates of k are in the reciprocal axes of the conventional cell."], "structure": {"cell": {"a": 6.621, "b": 7.529, "c": 9.681, "beta": 105.66}, "sites": [["Cs", "2e", 0.2406, 0.25, 0.0618], ["Ag", "2e", 0.1387, 0.25, 0.511], ["Cd", "2e", 0.7823, 0.25, 0.6685], ["Br", "2e", 0.4959, 0.25, 0.4309], ["Br", "2e", 0.6684, 0.25, 0.9042], ["Br", "4f", 0.0719, -0.0045, 0.7096]], "relaxed_in": "r²SCAN+rVV10", "starting_structure": "a calculated one from the Alexandria database"}, "values": {"band_gap_eV": 3.31, "gap_type": "indirect, but nearly direct", "valence_top_at": "zone-boundary point k = (0, 0, 0.5)", "conduction_bottom_at": "Γ", "least_direct_gap_eV": 3.34, "least_direct_gap_at": "Γ", "band_gap_with_spin_orbit_eV": 3.3}, "ground_state": {"method": "r²SCAN+rVV10", "program": "dft", "energy_above_hull_meV_per_atom": 59, "band_gap_eV": 2.52, "magnetic_order": "none"}, "notes_on_the_results": {"notes": ["The gap with spin–orbit coupling is HSE06's, less the 0.01 eV that the coupling takes from the gap in r²SCAN on this structure."]}, "run_times": {"this_property": ["HSE06 single point with band energies (14 atoms, 24 k-points, bands at 3 k-points): 16 s on 16 vCPUs (AMD EPYC).", "r²SCAN single point (14 atoms, 24 k-points): 21 s on 4 vCPUs (Intel Xeon).", "r²SCAN single point (14 atoms, 90 k-points): 7 s on 16 vCPUs (AMD EPYC).", "r²SCAN single point with band energies (14 atoms, 24 k-points, bands at 76 k-points): 21 s on 16 vCPUs (Intel Xeon).", "r²SCAN single point with band energies (14 atoms, 24 k-points, bands at 10 k-points): 23 s on 4 vCPUs (Intel Xeon).", "r²SCAN+SOC single point with band energies (14 atoms, 24 k-points, with a search for the band edges over many further k-points): 23 s on 16 vCPUs (Intel Xeon).", "Together these used 21 vCPU-minutes.", "Of these, the runs added for a study of the band edges with spin–orbit coupling (methods run: r²SCAN, r²SCAN+SOC) used 17 vCPU-minutes.", "A calculation may also rest on runs that weren't added for it."]}}